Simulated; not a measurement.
{"material": "LuSi on c-BN(110)", "family": "contacts to nitride semiconductors", "design": {"semiconductor": "c-BN", "face": "(110)", "contact": "LuSi"}, "name": "LuSi on c-BN(110)", "semiconductor": "c-BN", "semiconductor_face": "(110)", "contact": "LuSi", "contact_structure": "CrB type", "contact_space_group": "Cmcm", "spin": "none, so any magnetic order is left out", "terminating_element": null, "segregated_element": null, "method": "Periodic cells of alternating semiconductor and contact, each with two interfaces and its own orientation of the contact, which takes the strain. The learned potential PET-MAD chose each cell's endings and arrangement. Our DFT code then relaxed all but the semiconductor's middle in r²SCAN (PAW, 480 eV). A barrier joins r²SCAN's Fermi level to the bulk's HSE06 band edges through the electrostatic potential in that middle, with spin–orbit coupling in the valence edge. It and the interface energy are means of the cell's two interfaces. The interface energy is against the bulk semiconductor and the strained contact, whose strain energy is the learned potential's, at the chemical potentials given, which are in the middle of any range that is left free, and against the pure element for any added atoms. That with no reservoir has each cell at the potentials that favour it least, of those that the two crystals allow. A relaxation has settled once its forces are under 0.12 eV/Å and the next step promises under 0.03 eV, or once they are under 0.35 eV/Å and two steps have gained under 0.03 eV.", "check_against_measurements": {"summary": "This method failed its comparison with measurements on such contacts. Against published electron barriers of 13 contacts on GaN and AlN, it was 1.16 eV off (root mean square), though studies of n-type and p-type layers differ by more than that among themselves. Within one study, the difference between two contacts was 1.00 eV off, which is worse than the 0.42 eV of predicting none. AlGaN₂, BN, most compounds and interface energies are unchecked. That comparison came before the search was made to favour stoichiometric faces, and a rerun of most of its cases was still worse than predicting none. The calculated gaps of GaN and AlN are 3.15 and 5.61 eV, against a measured 3.43 (Liu et al., MRS Proceedings) and 6.02 (Physical Review B 82, 075208, 2010). So these values are this method's, and aren't known to be a real contact's.", "properties": {}}, "known_limit": "Where our DFT code holds a lanthanide's 4f shell in the core, it uses pslibrary's PAW files with an added f projector. That projector was set by agreement with VASP, so a repeat in VASP isn't wholly independent.", "notes": ["the 4f electrons of Lu are held in the core, as for a trivalent atom", "every interface is clean and at 0 K; the search lets the outer 3 to 4 Å of each crystal mix, which for a reactive metal can take up most or all of the contact, as that may be only 11 Å thick", "the search is short and can miss the lowest arrangement, and the barriers have no image lowering or band bending", "the k-mesh is shifted to leave out the zone's centre, so states at a band's very edge aren't sampled; a negative barrier means that the Fermi level lies in the band, and its size is rough", "VASP supplied the band edges' small steps from the k-mesh to the true extrema, and the spin–orbit shift", "in choosing the cells, any more or less N than a stoichiometric face has was priced at whichever end of the semiconductor's range of chemical potentials favours it least"], "caution": "Some of these results are doubtful; see the notes after them.", "electron_barrier_eV": 2.96, "hole_barrier_eV": 2.82, "hse06_band_gap_eV": 5.78, "interface_energy_J_per_m2": 2.69, "interface_energy_with_no_reservoir_J_per_m2": 3.23, "values_are": "means over the cells", "cells_without_a_result": 0, "barrier_standard_error_eV": 0.23, "barrier_standard_error_is": "from these cells' scatter", "chemical_potentials_against_the_elements_eV": {"B": -1.32, "N": -1.32, "Lu": -0.87, "Si": -0.87}, "cells": [{"contact_face": "(021)", "contact_strains_percent": [6.6, -1.5], "area_angstrom2": 55.4, "formula": "B87Lu20N90Si16", "electron_barrier_eV": 2.73, "hole_barrier_eV": 3.06, "interface_energy_J_per_m2": 2.23, "rough_electron_barriers_at_the_semiconductors_upper_and_lower_faces_from_the_field_in_its_middle_eV": [2.59, 2.87], "k_mesh": [6, 2, 1], "largest_force_eV_per_angstrom": 0.401, "relaxation_settled": false, "thickest_mixed_layer_angstrom": 0.0, "contact_atoms": 36, "contact_atoms_over_3.6_angstrom_from_the_semiconductors": 23, "structure_from_the_learned_potential": {"lattice_angstrom": [[2.555, 3.613, 0.0], [-10.22, 7.227, 0.0], [-0.194, 0.167, 33.561]], "species": ["Lu", "Lu", "Lu", "Lu", "Si", "Si", "Si", "Si", "Lu", "Lu", "Lu", "Lu", "N", "N", "N", "N", "N", "B", "N", "B", "B", "B", "B", "B", "N", "B", "N", "B", "N", "B", "N", "N", "N", "B", "B", "N", "B", "N", "N", "B", "B", "N", "N", "B", "N", "B", "B", "B", "B", "N", "N", "B", "N", "B", "N", "N", "N", "B", "B", "N", "N", "N", "N", "N", "N", "B", "B", "B", "B", "B", "B", "N", "N", "N", "N", "N", "N", "B", "B", "B", "B", "B", "B", "N", "N", "N", "N", "N", "N", "B", "B", "B", "B", "B", "B", "N", "N", "N", "N", "N", "N", "B", "B", "B", "B", "B", "B", "N", "N", "N", "N", "N", "N", "B", "B", "B", "B", "B", "B", "N", "N", "N", "N", "N", "N", "B", "B", "B", "B", "B", "B", "B", "B", "N", "N", "B", "N", "B", "N", "B", "N", "B", "N", "B", "N", "N", "B", "N", "B", "N", "N", "B", "N", "B", "B", "B", "B", "B", "N", "N", "B", "N", "B", "N", "B", "N", "N", "B", "N", "N", "B", "N", "B", "N", "B", "N", "N", "B", "B", "B", "B", "B", "B", "N", "N", "N", "N", "N", "N", "Lu", "Lu", "Lu", "Lu", "Si", "Si", "Si", "Si", "Lu", "Lu", "Lu", "Lu", "Si", "Si", "Si", "Si", "Lu", "Lu", "Lu", "Lu", "Si", "Si", "Si", "Si"], "cartesian_positions_angstrom": [[-3.287, 4.059, -13.29], [-6.064, 6.046, -13.152], [-7.154, 9.457, -13.108], [0.291, 4.182, -13.024], [-3.44, 6.941, -12.083], [0.379, 1.447, -11.869], [-7.871, 7.246, -11.374], [-1.603, 5.544, -11.349], [-5.31, 8.217, -10.418], [-1.628, 2.653, -10.28], [-4.456, 4.993, -10.318], [-7.669, 10.35, -9.236], [-1.474, 1.019, -8.484], [-8.773, 8.248, -8.412], [-3.792, 8.067, -8.358], [-6.308, 8.117, -8.334], [-1.378, 4.376, -8.299], [-5.074, 7.253, -8.208], [-3.868, 4.419, -8.237], [-7.611, 7.47, -8.146], [-0.05, 3.824, -8.098], [-5.138, 3.734, -8.028], [-2.616, 3.726, -7.994], [-1.28, 1.77, -7.085], [0.004, 2.691, -7.09], [-8.9, 9.017, -7.069], [-7.643, 6.336, -7.075], [-6.397, 5.433, -7.038], [-2.59, 6.265, -7.03], [-6.374, 9.065, -7.008], [-5.118, 6.287, -7.025], [-2.605, 2.653, -6.993], [-7.641, 9.883, -6.994], [-1.319, 5.387, -6.982], [-3.87, 5.413, -6.96], [-1.275, 0.884, -5.79], [-10.204, 7.2, -5.782], [-8.945, 8.119, -5.765], [-6.39, 4.515, -5.762], [0.008, 3.594, -5.736], [-7.66, 7.248, -5.724], [-1.297, 4.484, -5.732], [-6.364, 8.126, -5.744], [-5.111, 7.233, -5.719], [-3.848, 4.501, -5.723], [-2.575, 3.595, -5.675], [-5.126, 3.62, -5.687], [-1.272, 1.788, -4.477], [1.289, 1.801, -4.475], [-0.001, 2.701, -4.481], [-7.662, 6.324, -4.473], [-6.391, 5.426, -4.461], [-7.659, 9.94, -4.471], [-6.388, 9.036, -4.457], [-5.108, 6.323, -4.468], [-2.565, 2.69, -4.459], [-2.559, 6.322, -4.466], [-1.285, 5.406, -4.442], [-3.836, 5.421, -4.443], [-6.387, 8.13, -3.194], [-3.832, 4.517, -3.194], [-6.387, 4.517, -3.194], [-1.278, 4.517, -3.194], [-8.942, 8.13, -3.194], [-1.278, 0.903, -3.194], [-7.665, 7.227, -3.194], [-5.11, 3.613, -3.194], [-5.11, 7.227, -3.194], [-2.555, 3.613, -3.194], [-10.22, 7.227, -3.194], [0.0, 3.613, -3.194], [-7.665, 6.323, -1.916], [-2.555, 6.323, -1.916], [-5.11, 6.323, -1.916], [-2.555, 2.71, -1.916], [-7.665, 9.936, -1.916], [0.0, 2.71, -1.916], [-6.387, 9.033, -1.916], [-3.832, 5.42, -1.916], [-6.387, 5.42, -1.916], [-1.278, 5.42, -1.916], [1.278, 1.807, -1.916], [-1.278, 1.807, -1.916], [-6.387, 8.13, -0.639], [-3.832, 4.517, -0.639], [-6.387, 4.517, -0.639], [-1.278, 4.517, -0.639], [-8.942, 8.13, -0.639], [-1.278, 0.903, -0.639], [-7.665, 7.227, -0.639], [-5.11, 3.613, -0.639], [-5.11, 7.227, -0.639], [-2.555, 3.613, -0.639], [0.0, 0.0, -0.639], [0.0, 3.613, -0.639], [-7.665, 6.323, 0.639], [-2.555, 6.323, 0.639], [-5.11, 6.323, 0.639], [-2.555, 2.71, 0.639], [-7.665, 9.936, 0.639], [0.0, 2.71, 0.639], [-6.387, 9.033, 0.639], [-3.832, 5.42, 0.639], [-6.387, 5.42, 0.639], [-1.278, 5.42, 0.639], [-8.942, 9.033, 0.639], [-1.278, 1.807, 0.639], [-6.387, 8.13, 1.916], [-3.832, 4.517, 1.916], [-6.387, 4.517, 1.916], [-1.278, 4.517, 1.916], [-8.942, 8.13, 1.916], [-1.278, 0.903, 1.916], [-7.665, 7.227, 1.916], [-5.11, 3.613, 1.916], [-5.11, 7.227, 1.916], [-2.555, 3.613, 1.916], [-10.22, 7.227, 1.916], [0.0, 3.613, 1.916], [-7.665, 6.323, 3.194], [-2.555, 6.323, 3.194], [-5.11, 6.323, 3.194], [-2.555, 2.71, 3.194], [-7.665, 9.936, 3.194], [0.0, 2.71, 3.194], [-6.387, 9.033, 3.194], [-3.832, 5.42, 3.194], [-6.387, 5.42, 3.194], [-1.278, 5.42, 3.194], [1.278, 1.807, 3.194], [-1.278, 1.807, 3.194], [-2.554, 3.618, 4.449], [-7.67, 7.227, 4.461], [-3.834, 4.519, 4.465], [-1.277, 4.519, 4.46], [-5.114, 3.615, 4.46], [-6.393, 8.132, 4.471], [-5.116, 7.224, 4.465], [-8.949, 8.126, 4.466], [0.006, 3.613, 4.471], [-1.277, 0.907, 4.474], [-0.003, -0.005, 4.466], [-6.394, 4.518, 4.476], [-1.284, 5.437, 5.69], [-2.566, 6.32, 5.73], [-2.557, 2.714, 5.734], [-6.398, 9.037, 5.733], [-7.676, 9.933, 5.737], [-3.839, 5.41, 5.74], [-5.117, 6.307, 5.755], [-7.669, 6.321, 5.755], [1.276, 1.794, 5.744], [-0.002, 2.703, 5.758], [-1.273, 1.8, 5.751], [-6.399, 5.409, 5.758], [-2.568, 3.638, 6.969], [-5.12, 7.201, 7.001], [-7.674, 7.232, 7.0], [-3.855, 4.496, 7.019], [-6.379, 8.108, 7.022], [-5.128, 3.601, 7.017], [-1.266, 4.507, 7.006], [0.021, 3.603, 7.019], [-8.966, 8.101, 7.035], [2.546, 3.586, 7.031], [-1.276, 0.899, 7.045], [-3.851, 8.1, 7.059], [-1.298, 5.599, 8.028], [-7.677, 9.861, 8.225], [-2.558, 6.246, 8.231], [-6.414, 9.076, 8.23], [-2.572, 2.729, 8.283], [-3.83, 5.368, 8.331], [-5.131, 6.26, 8.333], [1.274, 1.781, 8.331], [-7.684, 6.318, 8.336], [-0.011, 2.719, 8.349], [-1.28, 1.791, 8.353], [-6.402, 5.372, 8.383], [-5.144, 7.369, 9.306], [-7.68, 7.441, 9.378], [-2.556, 3.787, 9.413], [-0.025, 3.815, 9.439], [-3.683, 4.604, 9.658], [-6.386, 8.047, 9.655], [-1.431, 1.025, 9.691], [-8.829, 8.214, 9.701], [-3.978, 8.081, 9.7], [-1.294, 4.152, 10.015], [-7.715, 10.253, 10.421], [-2.507, 6.588, 10.497], [-1.292, 2.432, 11.578], [-5.092, 8.292, 11.684], [-5.089, 5.568, 12.629], [1.109, 3.504, 12.835], [-3.234, 4.032, 13.16], [-7.106, 9.474, 13.286], [-6.99, 6.734, 14.374], [-0.663, 4.89, 14.381], [-3.33, 6.904, 14.39], [0.431, 1.367, 14.516], [-7.209, 9.545, 15.688], [-3.356, 4.135, 15.586], [-5.237, 8.196, 16.177], [-1.431, 2.73, 16.219], [1.128, 3.625, 17.395], [-5.239, 5.48, 17.278], [-1.622, 5.597, 17.473], [-8.028, 7.429, 17.518], [-5.457, 8.34, 18.61], [-1.622, 2.872, 18.647], [-3.491, 6.958, 19.073], [0.3, 1.496, 19.274]]}, "structure_relaxed_in_r2scan": {"lattice_angstrom": [[2.555, 3.613, 0.0], [-10.22, 7.227, 0.0], [-0.267, 0.087, 33.646]], "species": ["Lu", "Lu", "Lu", "Lu", "Si", "Si", "Si", "Si", "Lu", "Lu", "Lu", "Lu", "N", "N", "N", "N", "N", "B", "N", "B", "B", "B", "B", "B", "N", "B", "N", "B", "N", "B", "N", "N", "N", "B", "B", "N", "B", "N", "N", "B", "B", "N", "N", "B", "N", "B", "B", "B", "B", "N", "N", "B", "N", "B", "N", "N", "N", "B", "B", "N", "N", "N", "N", "N", "N", "B", "B", "B", "B", "B", "B", "N", "N", "N", "N", "N", "N", "B", "B", "B", "B", "B", "B", "N", "N", "N", "N", "N", "N", "B", "B", "B", "B", "B", "B", "N", "N", "N", "N", "N", "N", "B", "B", "B", "B", "B", "B", "N", "N", "N", "N", "N", "N", "B", "B", "B", "B", "B", "B", "N", "N", "N", "N", "N", "N", "B", "B", "B", "B", "B", "B", "B", "B", "N", "N", "B", "N", "B", "N", "B", "N", "B", "N", "B", "N", "N", "B", "N", "B", "N", "N", "B", "N", "B", "B", "B", "B", "B", "N", "N", "B", "N", "B", "N", "B", "N", "N", "B", "N", "N", "B", "N", "B", "N", "B", "N", "N", "B", "B", "B", "B", "B", "B", "N", "N", "N", "N", "N", "N", "Lu", "Lu", "Lu", "Lu", "Si", "Si", "Si", "Si", "Lu", "Lu", "Lu", "Lu", "Si", "Si", "Si", "Si", "Lu", "Lu", "Lu", "Lu", "Si", "Si", "Si", "Si"], "cartesian_positions_angstrom": [[-3.268, 4.154, -13.322], [-6.017, 6.114, -13.199], [-7.137, 9.565, -13.152], [0.318, 4.272, -13.069], [-3.399, 7.037, -12.104], [0.423, 1.543, -11.878], [-7.853, 7.34, -11.362], [-1.601, 5.632, -11.331], [-5.257, 8.326, -10.394], [-1.616, 2.645, -10.232], [-4.358, 5.048, -10.3], [-7.678, 10.401, -9.187], [-1.455, 1.067, -8.455], [-8.779, 8.285, -8.386], [-3.803, 8.065, -8.328], [-6.301, 8.161, -8.319], [-1.369, 4.405, -8.3], [-5.08, 7.243, -8.241], [-3.878, 4.459, -8.218], [-7.611, 7.52, -8.15], [-0.043, 3.846, -8.125], [-5.134, 3.753, -8.019], [-2.617, 3.74, -8.04], [-1.271, 1.812, -7.103], [0.008, 2.724, -7.077], [-8.901, 9.054, -7.067], [-7.64, 6.368, -7.079], [-6.395, 5.452, -7.059], [-2.585, 6.285, -7.012], [-6.38, 9.1, -7.027], [-5.115, 6.309, -7.028], [-2.606, 2.684, -6.998], [-7.641, 9.926, -6.985], [-1.306, 5.401, -7.025], [-3.869, 5.424, -6.988], [-1.278, 0.906, -5.788], [-10.205, 7.228, -5.787], [-8.941, 8.137, -5.751], [-6.398, 4.534, -5.745], [0.008, 3.61, -5.751], [-7.654, 7.271, -5.747], [-1.298, 4.5, -5.742], [-6.355, 8.149, -5.736], [-5.116, 7.238, -5.741], [-3.858, 4.52, -5.71], [-2.579, 3.607, -5.707], [-5.133, 3.628, -5.702], [-1.283, 1.798, -4.491], [1.288, 1.811, -4.48], [-0.007, 2.701, -4.481], [-7.654, 6.337, -4.481], [-6.391, 5.436, -4.463], [-7.663, 9.945, -4.465], [-6.387, 9.054, -4.466], [-5.105, 6.326, -4.469], [-2.572, 2.704, -4.463], [-2.562, 6.324, -4.464], [-1.285, 5.41, -4.466], [-3.839, 5.424, -4.448], [-6.387, 8.13, -3.194], [-3.832, 4.517, -3.194], [-6.387, 4.517, -3.194], [-1.278, 4.517, -3.194], [-8.942, 8.13, -3.194], [-1.278, 0.903, -3.194], [-7.665, 7.227, -3.194], [-5.11, 3.613, -3.194], [-5.11, 7.227, -3.194], [-2.555, 3.613, -3.194], [-10.22, 7.227, -3.194], [0.0, 3.613, -3.194], [-7.665, 6.323, -1.916], [-2.555, 6.323, -1.916], [-5.11, 6.323, -1.916], [-2.555, 2.71, -1.916], [-7.665, 9.936, -1.916], [0.0, 2.71, -1.916], [-6.387, 9.033, -1.916], [-3.832, 5.42, -1.916], [-6.387, 5.42, -1.916], [-1.278, 5.42, -1.916], [1.278, 1.807, -1.916], [-1.278, 1.807, -1.916], [-6.387, 8.13, -0.639], [-3.832, 4.517, -0.639], [-6.387, 4.517, -0.639], [-1.278, 4.517, -0.639], [-8.942, 8.13, -0.639], [-1.278, 0.903, -0.639], [-7.665, 7.227, -0.639], [-5.11, 3.613, -0.639], [-5.11, 7.227, -0.639], [-2.555, 3.613, -0.639], [0.0, 0.0, -0.639], [0.0, 3.613, -0.639], [-7.665, 6.323, 0.639], [-2.555, 6.323, 0.639], [-5.11, 6.323, 0.639], [-2.555, 2.71, 0.639], [-7.665, 9.936, 0.639], [0.0, 2.71, 0.639], [-6.387, 9.033, 0.639], [-3.832, 5.42, 0.639], [-6.387, 5.42, 0.639], [-1.278, 5.42, 0.639], [-8.942, 9.033, 0.639], [-1.278, 1.807, 0.639], [-6.387, 8.13, 1.916], [-3.832, 4.517, 1.916], [-6.387, 4.517, 1.916], [-1.278, 4.517, 1.916], [-8.942, 8.13, 1.916], [-1.278, 0.903, 1.916], [-7.665, 7.227, 1.916], [-5.11, 3.613, 1.916], [-5.11, 7.227, 1.916], [-2.555, 3.613, 1.916], [-10.22, 7.227, 1.916], [0.0, 3.613, 1.916], [-7.665, 6.323, 3.194], [-2.555, 6.323, 3.194], [-5.11, 6.323, 3.194], [-2.555, 2.71, 3.194], [-7.665, 9.936, 3.194], [0.0, 2.71, 3.194], [-6.387, 9.033, 3.194], [-3.832, 5.42, 3.194], [-6.387, 5.42, 3.194], [-1.278, 5.42, 3.194], [1.278, 1.807, 3.194], [-1.278, 1.807, 3.194], [-2.556, 3.615, 4.459], [-7.669, 7.23, 4.468], [-3.832, 4.517, 4.465], [-1.275, 4.516, 4.468], [-5.116, 3.616, 4.466], [-6.388, 8.131, 4.47], [-5.116, 7.224, 4.471], [-8.95, 8.127, 4.47], [0.007, 3.609, 4.475], [-1.277, 0.904, 4.476], [-0.003, -0.01, 4.476], [-6.394, 4.516, 4.477], [-1.283, 5.434, 5.714], [-2.564, 6.325, 5.734], [-2.556, 2.716, 5.735], [-6.393, 9.036, 5.743], [-7.674, 9.927, 5.743], [-3.841, 5.415, 5.746], [-5.116, 6.314, 5.755], [-7.663, 6.319, 5.751], [1.277, 1.791, 5.761], [0.003, 2.707, 5.759], [-1.272, 1.802, 5.761], [-6.393, 5.408, 5.77], [-2.573, 3.64, 6.983], [-5.117, 7.21, 7.016], [-7.672, 7.23, 7.016], [-3.849, 4.511, 7.012], [-6.378, 8.119, 7.017], [-5.12, 3.614, 7.046], [-1.265, 4.509, 7.027], [0.025, 3.604, 7.038], [-8.958, 8.107, 7.032], [2.554, 3.588, 7.062], [-1.275, 0.904, 7.048], [-3.844, 8.113, 7.064], [-1.291, 5.601, 8.053], [-7.672, 9.871, 8.249], [-2.538, 6.263, 8.254], [-6.413, 9.073, 8.268], [-2.568, 2.739, 8.285], [-3.813, 5.376, 8.342], [-5.121, 6.266, 8.338], [1.289, 1.786, 8.344], [-7.685, 6.33, 8.343], [-0.002, 2.721, 8.356], [-1.27, 1.799, 8.37], [-6.402, 5.38, 8.411], [-5.136, 7.371, 9.317], [-7.683, 7.453, 9.39], [-2.544, 3.787, 9.428], [-0.031, 3.803, 9.464], [-3.644, 4.623, 9.656], [-6.389, 8.062, 9.643], [-1.454, 1.044, 9.681], [-8.819, 8.231, 9.699], [-3.984, 8.108, 9.698], [-1.296, 4.118, 10.065], [-7.723, 10.311, 10.434], [-2.541, 6.606, 10.53], [-1.369, 2.462, 11.624], [-5.129, 8.309, 11.673], [-5.135, 5.596, 12.596], [1.031, 3.502, 12.846], [-3.287, 4.033, 13.189], [-7.159, 9.481, 13.294], [-7.047, 6.764, 14.424], [-0.743, 4.916, 14.448], [-3.422, 6.936, 14.425], [0.369, 1.379, 14.562], [-7.268, 9.558, 15.728], [-3.439, 4.15, 15.651], [-5.309, 8.22, 16.224], [-1.489, 2.749, 16.258], [1.058, 3.662, 17.453], [-5.314, 5.509, 17.346], [-1.663, 5.601, 17.53], [-8.067, 7.428, 17.536], [-5.519, 8.359, 18.655], [-1.669, 2.879, 18.699], [-3.55, 6.971, 19.11], [0.264, 1.512, 19.3]]}}, {"contact_face": "(130)", "contact_strains_percent": [-3.6, -5.0], "area_angstrom2": 55.4, "formula": "B96Lu20N96Si20", "electron_barrier_eV": 3.19, "hole_barrier_eV": 2.59, "interface_energy_J_per_m2": 3.15, "k_mesh": [4, 4, 1], "largest_force_eV_per_angstrom": 0.238, "relaxation_settled": true, "thickest_mixed_layer_angstrom": 0.0, "contact_atoms": 40, "contact_atoms_over_3.6_angstrom_from_the_semiconductors": 24, "structure_from_the_learned_potential": {"lattice_angstrom": [[0.0, 7.227, 0.0], [-7.665, 0.0, 0.0], [2.415, -0.008, 34.258]], "species": ["Lu", "Lu", "Si", "Si", "Si", "Si", "Lu", "Lu", "Lu", "Lu", "Si", "Si", "N", "N", "N", "N", "B", "B", "B", "B", "B", "N", "B", "N", "N", "N", "B", "B", "B", "B", "N", "N", "N", "N", "B", "B", "N", "N", "N", "N", "B", "B", "B", "B", "B", "N", "N", "B", "B", "B", "N", "B", "B", "N", "N", "B", "N", "N", "B", "N", "N", "B", "N", "B", "B", "N", "B", "N", "B", "N", "B", "N", "N", "N", "N", "N", "N", "N", "B", "B", "B", "B", "B", "B", "N", "N", "N", "N", "N", "N", "B", "B", "B", "B", "B", "B", "N", "N", "N", "N", "N", "N", "B", "B", "B", "B", "B", "B", "N", "N", "N", "N", "N", "N", "B", "B", "B", "B", "B", "B", "N", "N", "N", "N", "N", "N", "B", "B", "B", "B", "B", "B", "N", "N", "N", "N", "N", "N", "B", "B", "B", "B", "B", "B", "N", "N", "B", "B", "B", "B", "B", "B", "N", "N", "N", "N", "B", "B", "N", "N", "N", "N", "N", "B", "B", "N", "B", "B", "B", "B", "N", "N", "B", "B", "B", "B", "N", "N", "N", "N", "B", "B", "N", "N", "N", "N", "B", "B", "B", "B", "N", "N", "N", "N", "B", "B", "B", "B", "B", "B", "N", "N", "N", "N", "Si", "Si", "Lu", "Lu", "Lu", "Lu", "Si", "Si", "Si", "Si", "Lu", "Lu", "Lu", "Lu", "Si", "Si", "Si", "Si", "Lu", "Lu", "Lu", "Lu", "Si", "Si", "Si", "Si", "Lu", "Lu"], "cartesian_positions_angstrom": [[-2.164, 0.596, -14.282], [-2.164, 4.21, -14.282], [-6.952, 4.18, -13.77], [-6.952, 0.567, -13.77], [-3.25, 2.424, -12.512], [-3.25, 6.037, -12.511], [-0.37, 2.322, -11.886], [-0.369, 5.935, -11.885], [-5.164, 4.197, -11.51], [-5.164, 0.583, -11.511], [-2.502, 4.133, -10.93], [-2.501, 0.524, -10.931], [-5.091, 6.244, -9.654], [-5.096, 2.625, -9.656], [-0.03, 2.637, -9.592], [-0.03, 6.247, -9.589], [-3.772, 5.464, -9.518], [-3.777, 1.847, -9.514], [-6.404, 5.524, -9.471], [-6.409, 1.909, -9.475], [-1.328, 5.467, -9.479], [-2.544, 6.38, -9.482], [-1.327, 1.857, -9.472], [-2.55, 2.762, -9.479], [-6.382, 0.852, -8.358], [-6.381, 4.471, -8.351], [-0.014, -0.012, -8.328], [-0.009, 3.599, -8.328], [-5.092, 7.213, -8.306], [-5.098, 3.597, -8.312], [-3.821, 0.889, -8.273], [-3.826, 4.499, -8.281], [-1.281, 4.5, -8.271], [-1.285, 0.882, -8.269], [-2.551, 0.005, -8.232], [-2.55, 3.62, -8.234], [-5.109, 2.704, -7.041], [-5.11, 6.311, -7.039], [-7.652, 6.313, -7.038], [-7.655, 2.695, -7.033], [-6.378, 1.797, -7.023], [-6.384, 5.407, -7.013], [-3.833, 1.807, -6.992], [-1.267, 5.418, -6.99], [-3.83, 5.415, -6.995], [-2.552, 6.315, -6.987], [-2.55, 2.7, -6.991], [-1.27, 1.799, -6.99], [-5.107, 3.615, -5.74], [-5.109, 0.0, -5.742], [-6.386, 4.511, -5.751], [-7.668, 3.617, -5.745], [-7.655, -0.008, -5.741], [-6.384, 0.899, -5.765], [-3.832, 4.513, -5.741], [-2.554, 0.002, -5.721], [-1.281, 4.516, -5.739], [-3.837, 0.901, -5.74], [-2.554, 3.609, -5.716], [-1.267, 0.894, -5.737], [-5.11, 2.711, -4.473], [-6.389, 5.425, -4.462], [-5.115, 6.329, -4.474], [-6.389, 1.811, -4.474], [-3.838, 5.422, -4.461], [-7.666, 2.716, -4.476], [-3.832, 1.806, -4.458], [-2.557, 6.323, -4.465], [-1.273, 5.422, -4.46], [-7.663, 6.328, -4.468], [-1.274, 1.806, -4.458], [-2.555, 2.706, -4.458], [-1.278, 4.517, -3.194], [-1.278, 0.903, -3.194], [-6.387, 4.517, -3.194], [-6.387, 0.903, -3.194], [-3.832, 4.517, -3.194], [-3.832, 0.903, -3.194], [0.0, 0.0, -3.194], [0.0, 3.613, -3.194], [-5.11, 0.0, -3.194], [-5.11, 3.613, -3.194], [-2.555, 0.0, -3.194], [-2.555, 3.613, -3.194], [0.0, 6.323, -1.916], [0.0, 2.71, -1.916], [-5.11, 6.323, -1.916], [-5.11, 2.71, -1.916], [-2.555, 6.323, -1.916], [-2.555, 2.71, -1.916], [-6.387, 1.807, -1.916], [-6.387, 5.42, -1.916], [-3.832, 1.807, -1.916], [-3.832, 5.42, -1.916], [-1.278, 1.807, -1.916], [-1.278, 5.42, -1.916], [-6.387, 0.903, -0.639], [-6.387, 4.517, -0.639], [-3.832, 0.903, -0.639], [-3.832, 4.517, -0.639], [-1.278, 0.903, -0.639], [-1.278, 4.517, -0.639], [-5.11, 3.613, -0.639], [-5.11, 7.227, -0.639], [-2.555, 3.613, -0.639], [-2.555, 7.227, -0.639], [0.0, 3.613, -0.639], [0.0, 7.227, -0.639], [-5.11, 2.71, 0.639], [-5.11, 6.323, 0.639], [-2.555, 2.71, 0.639], [-2.555, 6.323, 0.639], [-7.665, 2.71, 0.639], [-7.665, 6.323, 0.639], [-3.832, 5.42, 0.639], [-3.832, 1.807, 0.639], [-1.278, 5.42, 0.639], [-1.278, 1.807, 0.639], [-6.387, 5.42, 0.639], [-6.387, 1.807, 0.639], [-3.832, 4.517, 1.916], [-3.832, 0.903, 1.916], [-1.278, 4.517, 1.916], [-1.278, 0.903, 1.916], [-6.387, 4.517, 1.916], [-6.387, 0.903, 1.916], [-2.555, 0.0, 1.916], [-2.555, 3.613, 1.916], [0.0, 0.0, 1.916], [0.0, 3.613, 1.916], [-5.11, 0.0, 1.916], [-5.11, 3.613, 1.916], [-2.555, 6.323, 3.194], [-2.555, 2.71, 3.194], [0.0, 6.323, 3.194], [0.0, 2.71, 3.194], [-5.11, 6.323, 3.194], [-5.11, 2.71, 3.194], [-1.278, 1.807, 3.194], [-1.278, 5.42, 3.194], [-6.387, 1.807, 3.194], [-6.387, 5.42, 3.194], [-3.832, 1.807, 3.194], [-3.832, 5.42, 3.194], [-3.838, 4.519, 4.465], [-3.834, 0.905, 4.464], [-2.556, 3.616, 4.462], [-2.552, -0.0, 4.465], [-7.668, 0.002, 4.465], [-5.115, 0.002, 4.466], [-5.113, 3.613, 4.463], [-7.666, 3.618, 4.464], [-6.395, 0.905, 4.466], [-6.39, 4.515, 4.465], [-1.278, 4.518, 4.47], [-1.277, 0.907, 4.472], [-3.835, 5.417, 5.725], [-3.836, 1.808, 5.72], [-5.113, 2.706, 5.738], [-5.111, 6.316, 5.738], [-2.555, 2.703, 5.739], [-2.554, 6.312, 5.743], [-7.666, 6.321, 5.757], [-6.387, 5.416, 5.739], [-6.391, 1.807, 5.739], [-0.008, 2.711, 5.757], [-1.274, 5.416, 5.74], [-1.278, 1.805, 5.739], [-5.112, 3.607, 6.99], [-5.113, -0.01, 6.992], [-3.831, 4.506, 6.99], [-3.835, 0.895, 6.986], [-2.557, -0.008, 6.995], [-2.556, 3.603, 6.996], [-7.662, -0.009, 7.014], [-7.665, 3.605, 7.019], [-6.39, 0.892, 7.034], [-6.392, 4.501, 7.035], [-1.279, 4.503, 7.04], [-1.277, 0.892, 7.04], [-3.834, 5.428, 8.234], [-3.834, 1.814, 8.234], [-5.1, 2.694, 8.267], [-5.105, 6.302, 8.271], [-2.562, 2.696, 8.281], [-2.56, 6.309, 8.278], [-1.29, 5.404, 8.31], [-1.293, 1.793, 8.312], [-6.366, 1.8, 8.325], [-6.372, 5.411, 8.321], [-7.667, 6.276, 8.349], [-7.668, 2.663, 8.354], [-3.841, 4.574, 9.486], [-3.844, 0.96, 9.485], [-5.059, 3.656, 9.481], [-5.059, 0.039, 9.482], [-7.646, 3.714, 9.476], [-7.653, 0.101, 9.472], [-2.615, 3.648, 9.525], [-2.616, 0.036, 9.523], [-6.361, 4.449, 9.587], [-6.363, 0.828, 9.586], [-1.296, 4.431, 9.654], [-1.3, 0.824, 9.657], [-3.878, 2.327, 10.932], [-3.878, 5.94, 10.933], [-1.222, 2.381, 11.525], [-1.222, 5.994, 11.523], [-6.008, 4.128, 11.891], [-6.008, 0.514, 11.89], [-3.135, 0.613, 12.518], [-3.135, 4.226, 12.518], [-7.095, 2.371, 13.772], [-7.096, 5.984, 13.771], [-4.218, 2.397, 14.293], [-4.218, 6.01, 14.293], [-1.372, 0.585, 14.648], [-1.372, 4.199, 14.648], [-6.157, 0.575, 15.067], [-6.157, 4.189, 15.067], [-2.463, 6.002, 16.513], [-2.463, 2.389, 16.513], [-7.216, 5.997, 16.923], [-7.216, 2.384, 16.923], [-4.416, 0.578, 17.341], [-4.416, 4.192, 17.341], [-1.504, 0.58, 17.752], [-1.504, 4.194, 17.752], [-5.478, 5.995, 19.194], [-5.478, 2.382, 19.194], [-2.596, 6.002, 19.618], [-2.596, 2.388, 19.618]]}, "structure_relaxed_in_r2scan": {"lattice_angstrom": [[0.0, 7.227, 0.0], [-7.665, 0.0, 0.0], [1.943, -0.017, 34.477]], "species": ["Lu", "Lu", "Si", "Si", "Si", "Si", "Lu", "Lu", "Lu", "Lu", "Si", "Si", "N", "N", "N", "N", "B", "B", "B", "B", "B", "N", "B", "N", "N", "N", "B", "B", "B", "B", "N", "N", "N", "N", "B", "B", "N", "N", "N", "N", "B", "B", "B", "B", "B", "N", "N", "B", "B", "B", "N", "B", "B", "N", "N", "B", "N", "N", "B", "N", "N", "B", "N", "B", "B", "N", "B", "N", "B", "N", "B", "N", "N", "N", "N", "N", "N", "N", "B", "B", "B", "B", "B", "B", "N", "N", "N", "N", "N", "N", "B", "B", "B", "B", "B", "B", "N", "N", "N", "N", "N", "N", "B", "B", "B", "B", "B", "B", "N", "N", "N", "N", "N", "N", "B", "B", "B", "B", "B", "B", "N", "N", "N", "N", "N", "N", "B", "B", "B", "B", "B", "B", "N", "N", "N", "N", "N", "N", "B", "B", "B", "B", "B", "B", "N", "N", "B", "B", "B", "B", "B", "B", "N", "N", "N", "N", "B", "B", "N", "N", "N", "N", "N", "B", "B", "N", "B", "B", "B", "B", "N", "N", "B", "B", "B", "B", "N", "N", "N", "N", "B", "B", "N", "N", "N", "N", "B", "B", "B", "B", "N", "N", "N", "N", "B", "B", "B", "B", "B", "B", "N", "N", "N", "N", "Si", "Si", "Lu", "Lu", "Lu", "Lu", "Si", "Si", "Si", "Si", "Lu", "Lu", "Lu", "Lu", "Si", "Si", "Si", "Si", "Lu", "Lu", "Lu", "Lu", "Si", "Si", "Si", "Si", "Lu", "Lu"], "cartesian_positions_angstrom": [[-1.988, 0.699, -14.323], [-1.988, 4.313, -14.323], [-6.798, 4.28, -13.802], [-6.798, 0.667, -13.802], [-3.115, 2.509, -12.538], [-3.115, 6.122, -12.538], [-0.261, 2.431, -11.809], [-0.261, 6.043, -11.809], [-5.063, 4.29, -11.477], [-5.063, 0.676, -11.476], [-2.435, 4.176, -10.923], [-2.435, 0.561, -10.923], [-5.084, 6.246, -9.681], [-5.083, 2.632, -9.682], [-0.023, 2.656, -9.578], [-0.022, 6.269, -9.58], [-3.759, 5.494, -9.514], [-3.758, 1.88, -9.515], [-6.416, 5.493, -9.557], [-6.415, 1.881, -9.555], [-1.31, 5.472, -9.481], [-2.53, 6.399, -9.479], [-1.311, 1.858, -9.482], [-2.53, 2.786, -9.481], [-6.379, 0.868, -8.359], [-6.377, 4.481, -8.36], [-0.006, -0.005, -8.344], [-0.004, 3.608, -8.341], [-5.092, 7.218, -8.342], [-5.09, 3.603, -8.342], [-3.822, 0.909, -8.287], [-3.822, 4.523, -8.286], [-1.275, 4.514, -8.271], [-1.276, 0.902, -8.271], [-2.548, 0.022, -8.235], [-2.548, 3.634, -8.235], [-5.11, 2.704, -7.045], [-5.109, 6.319, -7.044], [-7.651, 6.322, -7.032], [-7.658, 2.709, -7.029], [-6.388, 1.802, -7.045], [-6.383, 5.412, -7.042], [-3.833, 1.808, -7.01], [-1.261, 5.424, -7.007], [-3.832, 5.423, -7.011], [-2.549, 6.32, -6.986], [-2.552, 2.709, -6.983], [-1.267, 1.81, -7.005], [-5.108, 3.609, -5.756], [-5.109, -0.002, -5.755], [-6.382, 4.507, -5.759], [-7.66, 3.61, -5.751], [-7.661, -0.007, -5.752], [-6.385, 0.895, -5.764], [-3.834, 4.512, -5.742], [-2.545, -0.002, -5.73], [-1.272, 4.516, -5.738], [-3.831, 0.895, -5.742], [-2.551, 3.61, -5.726], [-1.266, 0.905, -5.735], [-5.11, 2.71, -4.473], [-6.383, 5.419, -4.477], [-5.107, 6.323, -4.473], [-6.382, 1.803, -4.478], [-3.833, 5.417, -4.47], [-7.654, 2.709, -4.47], [-3.836, 1.802, -4.472], [-2.555, 6.321, -4.459], [-1.274, 5.42, -4.466], [-7.66, 6.32, -4.469], [-1.27, 1.809, -4.465], [-2.556, 2.704, -4.457], [-1.278, 4.517, -3.194], [-1.278, 0.903, -3.194], [-6.387, 4.517, -3.194], [-6.387, 0.903, -3.194], [-3.832, 4.517, -3.194], [-3.832, 0.903, -3.194], [0.0, 0.0, -3.194], [0.0, 3.613, -3.194], [-5.11, 0.0, -3.194], [-5.11, 3.613, -3.194], [-2.555, 0.0, -3.194], [-2.555, 3.613, -3.194], [0.0, 6.323, -1.916], [0.0, 2.71, -1.916], [-5.11, 6.323, -1.916], [-5.11, 2.71, -1.916], [-2.555, 6.323, -1.916], [-2.555, 2.71, -1.916], [-6.387, 1.807, -1.916], [-6.387, 5.42, -1.916], [-3.832, 1.807, -1.916], [-3.832, 5.42, -1.916], [-1.278, 1.807, -1.916], [-1.278, 5.42, -1.916], [-6.387, 0.903, -0.639], [-6.387, 4.517, -0.639], [-3.832, 0.903, -0.639], [-3.832, 4.517, -0.639], [-1.278, 0.903, -0.639], [-1.278, 4.517, -0.639], [-5.11, 3.613, -0.639], [-5.11, 7.227, -0.639], [-2.555, 3.613, -0.639], [-2.555, 7.227, -0.639], [0.0, 3.613, -0.639], [0.0, 7.227, -0.639], [-5.11, 2.71, 0.639], [-5.11, 6.323, 0.639], [-2.555, 2.71, 0.639], [-2.555, 6.323, 0.639], [-7.665, 2.71, 0.639], [-7.665, 6.323, 0.639], [-3.832, 5.42, 0.639], [-3.832, 1.807, 0.639], [-1.278, 5.42, 0.639], [-1.278, 1.807, 0.639], [-6.387, 5.42, 0.639], [-6.387, 1.807, 0.639], [-3.832, 4.517, 1.916], [-3.832, 0.903, 1.916], [-1.278, 4.517, 1.916], [-1.278, 0.903, 1.916], [-6.387, 4.517, 1.916], [-6.387, 0.903, 1.916], [-2.555, 0.0, 1.916], [-2.555, 3.613, 1.916], [0.0, 0.0, 1.916], [0.0, 3.613, 1.916], [-5.11, 0.0, 1.916], [-5.11, 3.613, 1.916], [-2.555, 6.323, 3.194], [-2.555, 2.71, 3.194], [0.0, 6.323, 3.194], [0.0, 2.71, 3.194], [-5.11, 6.323, 3.194], [-5.11, 2.71, 3.194], [-1.278, 1.807, 3.194], [-1.278, 5.42, 3.194], [-6.387, 1.807, 3.194], [-6.387, 5.42, 3.194], [-3.832, 1.807, 3.194], [-3.832, 5.42, 3.194], [-3.835, 4.518, 4.463], [-3.831, 0.905, 4.462], [-2.555, 3.617, 4.465], [-2.555, -0.002, 4.469], [-7.669, 0.005, 4.473], [-5.114, 0.005, 4.462], [-5.116, 3.614, 4.465], [-7.669, 3.615, 4.475], [-6.393, 0.907, 4.476], [-6.394, 4.518, 4.475], [-1.278, 4.521, 4.478], [-1.282, 0.907, 4.476], [-3.838, 5.424, 5.731], [-3.836, 1.807, 5.732], [-5.118, 2.71, 5.738], [-5.12, 6.328, 5.734], [-2.555, 2.711, 5.736], [-2.554, 6.323, 5.744], [-7.668, 6.326, 5.759], [-6.395, 5.421, 5.754], [-6.398, 1.809, 5.755], [-0.01, 2.711, 5.762], [-1.277, 5.425, 5.758], [-1.281, 1.808, 5.759], [-5.121, 3.618, 7.006], [-5.126, 0.006, 7.005], [-3.837, 4.521, 6.987], [-3.844, 0.906, 6.989], [-2.56, 0.01, 7.012], [-2.558, 3.617, 7.01], [-7.669, -0.001, 7.045], [-7.671, 3.615, 7.046], [-6.398, 0.905, 7.033], [-6.394, 4.518, 7.033], [-1.285, 4.52, 7.047], [-1.28, 0.902, 7.047], [-3.842, 5.444, 8.24], [-3.84, 1.831, 8.239], [-5.114, 2.708, 8.272], [-5.117, 6.325, 8.274], [-2.565, 2.718, 8.287], [-2.567, 6.332, 8.285], [-1.296, 5.416, 8.344], [-1.298, 1.798, 8.345], [-6.385, 1.802, 8.347], [-6.387, 5.417, 8.348], [-7.676, 6.295, 8.362], [-7.677, 2.676, 8.36], [-3.859, 4.594, 9.483], [-3.856, 0.981, 9.482], [-5.078, 3.666, 9.485], [-5.076, 0.056, 9.486], [-7.641, 3.691, 9.551], [-7.638, 0.076, 9.564], [-2.631, 3.688, 9.515], [-2.628, 0.077, 9.513], [-6.367, 4.461, 9.584], [-6.366, 0.85, 9.583], [-1.305, 4.44, 9.68], [-1.304, 0.83, 9.679], [-3.952, 2.367, 10.928], [-3.952, 5.98, 10.928], [-1.32, 2.467, 11.477], [-1.318, 6.081, 11.474], [-6.117, 4.225, 11.817], [-6.12, 0.609, 11.814], [-3.262, 0.692, 12.537], [-3.263, 4.304, 12.537], [-7.244, 2.458, 13.8], [-7.245, 6.072, 13.802], [-4.389, 2.493, 14.32], [-4.389, 6.106, 14.319], [-1.56, 0.677, 14.714], [-1.56, 4.29, 14.713], [-6.35, 0.671, 15.136], [-6.35, 4.284, 15.135], [-2.677, 6.095, 16.587], [-2.677, 2.482, 16.588], [-7.455, 6.092, 17.007], [-7.454, 2.479, 17.007], [-4.643, 0.672, 17.466], [-4.643, 4.285, 17.466], [-1.755, 0.675, 17.886], [-1.755, 4.288, 17.886], [-5.749, 6.088, 19.338], [-5.749, 2.475, 19.338], [-2.875, 6.096, 19.758], [-2.874, 2.483, 19.758]]}}], "notes_on_the_results": {"notes": ["the relaxation of cell 1 stopped before it had settled, so those values aren't a fully relaxed interface's", "the search could add or remove atoms at the chemical potentials given, as if from a reservoir, and the interface energy includes what that gained; had the two crystals been their only source, with pure elements left over, the same cells would give 3.23 J/m², or less if those elements reacted in turn"]}, "run_times": ["structure search with the learned potential PET-MAD, 4 runs (205 to 232 atoms): 993 to 1,195 s each on 16 vCPUs (AMD EPYC).", "r²SCAN relaxation in our DFT code, 2 runs (213 to 232 atoms): 1,661 to 4,418 s each on 16 vCPUs (Intel Xeon).", "r²SCAN single point in our DFT code, 2 runs (213 to 232 atoms): 606 to 699 s each on 16 vCPUs (Intel Xeon)."]}